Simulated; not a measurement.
{"formula": "YSbS3", "space_group": "P2_1/m", "property": "relaxed structure and formation energy", "method": {"name": "r²SCAN+rVV10", "program": "dft", "known_error": "On compounds with a large volume per atom in our tests, it missed measured formation enthalpies by 0.06 eV per atom and volumes by 1.7% on average. Its competing phases and elements may have used any of our builds. Put on one zero, their energies agreed within 0.13 meV per atom in nine of ten, but about one magnetic run in fifty ended in another state."}, "notes": ["The values with spin–orbit coupling rest on a further run, with no atom moved. All the others leave it out.", "The hull is built from a list of measured and predicted phases of these elements, in the same method. Most of those were relaxed by a learned potential and then loosely by DFT, which in a few left the potential's cell as it was.", "In our tests the cohesive energies of 22 transition metals missed by 0.4 eV per atom on average, and a compound carries its elements' errors in proportion.", "A label such as S1 counts that element's sites, in the structure's order.", "The formation energy is relative to hcp Y (ferromagnetic in r²SCAN+rVV10, unlike the real metal; the moments lower that metal by about 40 meV per Y atom), rhombohedral Sb and orthorhombic S₈.", "Our list of phases has no other structure of this formula, so none was compared.", "Without spin–orbit coupling, a narrow gap in r²SCAN+rVV10 of a compound of Sb, Te, Hg or Tl can be too wide as well as too narrow."], "caution": "Some of these results are doubtful; see the notes after them.", "values": {"formation_energy_eV_per_atom": -1.341, "energy_above_hull_meV_per_atom": 32, "cohesive_energy_eV_per_atom": 4.61, "band_gap_eV": 0.99, "gap_is_direct": false, "least_direct_gap_eV": 1.08, "density_g_per_cm3": 4.44, "volume_Å3_per_atom": 22.96, "magnetic_order": "none", "formation_energy_with_spin_orbit_eV_per_atom": -1.336, "band_gap_with_spin_orbit_eV": 0.97, "least_direct_gap_with_spin_orbit_eV": 1.07, "dimensions_of_bonding": 3, "is_polar": false, "nearest_neighbours_Å": {"Sb–S": 2.49, "Y–S": 2.73}, "neighbours": {"Y": "7 S at 2.73 to 2.94 Å", "Sb": "6 S (3 at 2.49 to 2.56 and 3 at 3.10 to 3.15 Å) [SbS₃ trigonal pyramid]", "S1": "1 Sb at 2.49 Å and 3 Y (2 at 2.81 and 1 at 2.94 Å)", "S2": "2 Sb at 2.56 Å (102° apart) and 1 Y at 2.87 Å", "S3": "3 Y (2 at 2.73 and 1 at 2.79 Å) and 3 Sb (2 at 3.10 and 1 at 3.15 Å)"}, "shortest_distances_of_other_pairs_Å": {"Sb–Sb": 3.55, "Y–Y": 3.99}, "lowest_mixture_of_other_formulas": [{"formula": "Sb2S3", "space_group": "Pnma", "share_of_atoms": 0.5, "formation_energy_eV_per_atom": -0.319, "structure_is_from": "the Materials Project"}, {"formula": "Y2S3", "space_group": "Pnma", "share_of_atoms": 0.5, "formation_energy_eV_per_atom": -2.427, "structure_is_from": "the Materials Project"}], "energy_above_that_mixture_meV_per_atom": 32}, "structure": {"cell": {"a": 7.529, "b": 3.992, "c": 7.664, "beta": 94.54}, "sites": [["Y", "2e", 0.0853, 0.25, 0.241], ["Sb", "2e", 0.4096, 0.25, 0.8234], ["S", "2e", 0.1298, 0.25, 0.6258], ["S", "2e", 0.462, 0.25, 0.3345], ["S", "2e", 0.8115, 0.25, 0.9727]], "relaxed_in": "r²SCAN+rVV10", "before_relaxation": {"source": "a calculated one from the Alexandria database", "space_group": "P2_1/m", "cell": {"a": 7.071, "b": 3.951, "c": 9.805, "beta": 90.71}, "sites": [["Y", "2e", 0.0758, 0.25, 0.1769], ["Sb", "2e", 0.4113, 0.25, 0.8122], ["S", "2e", 0.1019, 0.25, 0.6815], ["S", "2e", 0.426, 0.25, 0.3164], ["S", "2e", 0.7789, 0.25, 0.9914]]}}, "notes_on_the_results": {"notes": ["DFT reaches this structure both by itself and after a learned potential has taken the relaxation's first steps. No distortion of lower symmetry was looked for, except any that an order of spins or orbitals brings, so the crystal may be unstable against one.", "The crystal's relaxation moved far from the starting structure.", "Through its 7 S, Y shares edges with 6 Y and 5 Sb, and corners with 4 Sb. Through its 6 S, Sb shares edges with 5 Y and 4 Sb, and corners with 4 Y.", "The crystal's strongest bonds, judged by their lengths, formed layers before its relaxation, and now form a three-dimensional network. A bond that joins them, Y–S, has shortened from 4.95 to 2.94 Å.", "The Y₂S₃ in the mixture lies 10 meV per atom below a measured form, which is in space group P2_1/m (COD 4030479).", "No moments survive from a start with parallel spins.", "The band gap is indirect, from the zone-boundary point k = (0.5, 0, 0) to the zone-boundary point k = (0, 0, 0.5). The least direct gap lies at the zone-boundary point k = (0, 0, 0.5). Here k is in the reciprocal axes of the conventional cell."]}, "run_times": {"relaxation_and_ground_state": ["The learned potential PET-MAD, first guess at the structure, which DFT may not use (10 atoms): 17 s on 4 vCPUs (AMD EPYC).", "r²SCAN+rVV10 single point, 4 runs (10 atoms): from 6 s (24 k-points) to 12 s (168 k-points) on 4 vCPUs (AMD EPYC), summing to 39 s.", "r²SCAN+rVV10 relaxation, 3 runs (10 atoms, 40 k-points): from 8 s (2 steps) to 12 s (6 steps) on 16 vCPUs (AMD EPYC), summing to 32 s.", "r²SCAN+rVV10 relaxation, 2 runs (10 atoms, 24 k-points): 11 s (2 steps) and 23 s (12 steps) on 4 vCPUs (AMD EPYC).", "r²SCAN+rVV10 single point with band energies (10 atoms, 40 k-points, bands at 93 k-points): 9 s on 16 vCPUs (AMD EPYC).", "r²SCAN+rVV10 single point with band energies (10 atoms, 40 k-points, bands at 11 k-points): 8 s on 4 vCPUs (AMD EPYC).", "r²SCAN+rVV10+SOC single point with band energies (10 atoms, 24 k-points, bands at 12 k-points): 9 s on 16 vCPUs (AMD EPYC).", "Together these used 20 vCPU-minutes."]}}